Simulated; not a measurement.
{"formula": "C8H20AuF6N4P", "space_group": "C2/m", "property": "spin–orbit splittings at the band edges", "method": {"name": "r²SCAN with spin–orbit coupling", "program": "dft", "known_error": "In our tests on 11 semiconductors with no atom heavier than tellurium, r²SCAN's split-off energies were typically 5% under the measured ones (in Carrier and Wei, arXiv:cond-mat/0403409), while its gaps are usually too narrow, and its spin splittings have had only one test against measurement (Sakano et al., arXiv:1205.3005)."}, "notes": ["The bands, and so the gap, were made self-consistent with spin–orbit coupling, with no atom moved.", "The crystal has an inversion, which with time reversal keeps every level twofold, so no band's spins are split.", "Coordinates of k are in the reciprocal axes of the conventional cell.", "The remaining notes are on the crystal's structure and ground state.", "In a crystal of molecules, the gap in r²SCAN+rVV10 was typically 35 to 45% narrower than by G₀W₀ in our tests."], "values": {"r²SCAN_gap_without_the_coupling_eV": 3.72, "r²SCAN_gap_with_the_coupling_eV": 3.67, "valence_top_at": "zone-boundary point k = (1, 0, 0)", "conduction_bottom_at": "near k = (0, 0.67, 0)", "valence_spin_splitting_meV": 0, "valence_spin_splitting_coefficient_α_eV_Å": 0, "conduction_spin_splitting_meV": 0, "conduction_spin_splitting_coefficient_α_eV_Å": 0}, "structure": {"cell": {"a": 12.133, "b": 6.965, "c": 8.543, "beta": 98.71}, "sites": [["N", "4i", 0.2128, 0, 0.2189], ["N", "4i", 0.2412, 0, 0.9623], ["H", "4i", 0.1139, 0, 0.768], ["H", "4i", 0.2039, 0, 0.4584], ["H", "4i", 0.2963, 0, 0.253], ["H", "4i", 0.4021, 0, 0.9077], ["H", "8j", 0.0942, 0.1279, 0.3433], ["H", "8j", 0.1118, 0.3722, 0.9169], ["H", "8j", 0.2364, 0.1272, 0.7392], ["Au", "2a", 0, 0, 0], ["C", "4i", 0.1464, 0, 0.3473], ["C", "4i", 0.1694, 0, 0.0662], ["C", "4i", 0.2046, 0, 0.792], ["C", "4i", 0.3616, 0, 0.0127], ["P", "2d", 0, 0.5, 0.5], ["F", "4i", 0.4166, 0, 0.6306], ["F", "8j", 0.075, 0.3358, 0.5993]], "relaxed_in": "r²SCAN+rVV10", "starting_structure": "a measured one from the Crystallography Open Database"}, "ground_state": {"method": "r²SCAN+rVV10", "program": "dft", "energy_above_hull_meV_per_atom": 154, "magnetic_order": "none"}, "notes_on_the_results": {"notes": ["Without the coupling, neither edge is a threefold level that lies clear of the other bands, so no split-off energy is given.", "The remaining notes are on the crystal's structure and ground state.", "Its volume ends 5% smaller than in the measured structure from which it began. The calculation leaves out thermal and zero-point expansion."]}, "run_times": {"this_property": ["r²SCAN single point (40 atoms, 30 k-points): 17 s on 4 vCPUs (Intel Xeon).", "r²SCAN single point (40 atoms, 120 k-points): 13 s on 16 vCPUs (AMD EPYC).", "r²SCAN single point with band energies, 2 runs (40 atoms, 30 k-points): 7 s (bands at 14 k-points) and 16 s (bands at 62 k-points) on 16 vCPUs (Intel Xeon).", "r²SCAN+SOC single point with band energies (40 atoms, 30 k-points, with a search for the band edges over many further k-points): 20 s on 16 vCPUs (AMD EPYC).", "Together these used 16 vCPU-minutes."]}}